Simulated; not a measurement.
{"formula": "SbHSF10", "space_group": "P2_1/c", "property": "orbital make-up of the electronic states", "method": {"name": "r²SCAN+rVV10, with Löwdin's projections of the states", "program": "our DFT code", "known_error": "In our tests on 61 crystals, our DFT code and VASP agreed within 0.05 eV on a centre and 1 point on a share nine times in ten, but another choice of orbitals often changes a share by 10 to 60% of itself, and typically moves a centre by 0.1 eV, or by 0.3 for an early metal's d and 0.7 for a metal's p."}, "notes": ["Our DFT code projects the states on free atoms' orbitals, made orthogonal by Löwdin's method, and our own script averages over energy, so counts and shares are approximate.", "A shell's centre is the mean energy of the middle 80% of its filled states, over all its element's atoms, and its marks are the means around their 10% and 90% points. Its count includes its share of the bonds, so a formally empty shell has one too.", "What a shell has below the lowest energy that is counted, as in the 2s bands of N, O and F, is left out, so its count can be short.", "Energies are from the valence-band top, and states are counted down to −12 eV, or −17 for Sb 5s. A shell may have gaps between its marks, so its centre is a mean and needn't be a level. Weight in a distant band can pull a mark far out, and the centre too.", "The shares of the highest filled and the lowest empty state are means over any states that are degenerate with them. Those within 0.3 eV can differ, since a flatter band nearby can outweigh that state.", "The rest of the states lies in shells that aren't named, such as most elements' outer s, or in no orbital, as between the atoms.", "These states are calculated without spin–orbit coupling, which would split Sb 5p.", "The remaining notes are on the crystal's structure and ground state.", "In a crystal of molecules, the gap in r²SCAN+rVV10 was typically 35 to 45% narrower than by G₀W₀ in our tests."], "structure": {"cell": {"a": 5.49, "b": 9.932, "c": 12.418, "beta": 99.91}, "sites": [["Sb", "4e", 0.1242, 0.2484, 0.4672], ["H", "4e", 0.2648, 0.6077, 0.3825], ["S", "4e", 0.4518, 0.5292, 0.7916], ["F", "4e", 0.0452, 0.1816, 0.8248], ["F", "4e", 0.0957, 0.6047, 0.0704], ["F", "4e", 0.1335, 0.6488, 0.4876], ["F", "4e", 0.2146, 0.1808, 0.6126], ["F", "4e", 0.2439, 0.0541, 0.2252], ["F", "4e", 0.2863, 0.6041, 0.3083], ["F", "4e", 0.2904, 0.6102, 0.8572], ["F", "4e", 0.348, 0.1093, 1.0054], ["F", "4e", 0.3866, 0.1423, 0.4275], ["F", "4e", 0.4665, 0.6355, 0.704]], "relaxed_in": "r²SCAN+rVV10", "starting_structure": "a measured one from the Crystallography Open Database"}, "values": {"filled_shells": {"Sb 5s": {"electrons_per_atom": 0.6, "centre_eV": -6.6, "lower_mark_eV": -7.0, "upper_mark_eV": -6.0}, "Sb 5p": {"electrons_per_atom": 0.8, "centre_eV": -3.35, "lower_mark_eV": -4.1, "upper_mark_eV": -2.0}, "H 1s": {"electrons_per_atom": 0.2, "centre_eV": -4.9, "lower_mark_eV": -6.0, "upper_mark_eV": -3.4}, "S 3p": {"electrons_per_atom": 1.8, "centre_eV": -5.91, "lower_mark_eV": -7.7, "upper_mark_eV": -1.0}, "F 2p": {"electrons_per_atom": 5.4, "centre_eV": -2.16, "lower_mark_eV": -5.9, "upper_mark_eV": -0.4}}, "shares_within_0.3_eV_of_the_valence_band_top_percent": {"F 2p": 97, "S 3p": 1, "the rest": 2}, "shares_within_0.3_eV_of_the_conduction_band_bottom_percent": {"S 3p": 41, "F 2p": 27, "Sb 5s": 19, "H 1s": 1, "Sb 5p": 1, "the rest": 11}, "shares_of_the_highest_filled_state_percent": {"F 2p": 99, "the rest": 1}, "shares_of_the_lowest_empty_state_percent": {"S 3p": 39, "F 2p": 27, "Sb 5s": 22, "H 1s": 1, "the rest": 11}}, "ground_state": {"method": "r²SCAN+rVV10", "program": "our DFT code", "energy_above_hull_meV_per_atom": 0, "magnetic_order": "none"}, "notes_on_the_results": {"notes": ["The remaining notes are on the crystal's structure and ground state.", "Its volume ends 8% smaller than in the measured structure from which it began. The calculation leaves out thermal and zero-point expansion."]}, "run_times": {"this_property": ["Our DFT code, r²SCAN+rVV10 single point with density of states (52 atoms, 45 k-points, 300-point k-mesh for the density of states): 2.8 min on 16 vCPUs (Intel Xeon)."]}}